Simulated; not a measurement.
{"material": "amorphous Bi₁₃Al₈Te₇₉ oxide", "nominal_atomic_percent": {"Al": 2.76, "Bi": 4.49, "O": 65.46, "Te": 27.29}, "how_its_cells_were_made": "The learned potential PET-MAD-S 1.6 cooled 6 melts of about 100 atoms (starting temperature 2800 to 3200 K) at 62 to 69 K/ps, with its pressure corrected to DFT's, to 45% of their starting temperature, and then to 300 K in a few ps. VASP, in r²SCAN+rVV10 without spin, then relaxed each glass's atoms and volume at 0 K. Springs kept the hot anions from pairing. So fast a quench leaves more disorder than a real glass has, and the composition may really crystallise or unmix.", "cell": "Number 1 of 6. One cell's values scatter about the glass's.", "atoms_in_the_cell": {"Al": 3, "Bi": 5, "O": 66, "Te": 27}, "structure": {"method": "A learned potential's quench, last relaxed in r²SCAN+rVV10 by our DFT code.", "cubic_cell_side_angstrom": 11.692, "positions_angstrom": {"Al": [[7.52, 2.37, 0.68], [11.6, 6.39, 5.99], [0.93, 10.58, 5.1]], "Bi": [[10.78, 9.06, 10.28], [5.07, 7.29, 10.27], [4.75, 1.18, 10.72], [8.11, 1.08, 4.7], [10.65, 11.33, 7.38]], "O": [[9.63, 1.67, 9.08], [0.32, 11.32, 9.2], [0.09, 3.35, 11.09], [2.06, 1.46, 0.13], [10.09, 9.42, 8.0], [3.68, 8.72, 11.63], [11.31, 7.01, 11.07], [6.29, 5.58, 4.03], [10.62, 5.08, 1.18], [5.16, 11.34, 0.71], [0.94, 9.2, 0.42], [10.99, 6.8, 7.69], [1.47, 9.19, 4.25], [6.91, 6.09, 9.98], [8.71, 6.98, 0.68], [4.57, 2.41, 0.88], [5.84, 4.96, 7.56], [10.25, 7.62, 5.53], [6.02, 10.41, 6.05], [8.17, 0.78, 6.87], [6.81, 1.57, 2.21], [1.18, 8.73, 9.15], [1.03, 10.65, 6.85], [8.0, 11.22, 9.28], [2.35, 2.23, 2.67], [7.6, 3.23, 4.89], [9.06, 3.17, 0.02], [5.43, 11.33, 8.29], [1.46, 0.35, 4.37], [5.77, 1.07, 4.89], [6.84, 1.57, 10.93], [2.08, 4.13, 9.11], [9.34, 10.81, 2.97], [9.89, 10.3, 0.3], [1.09, 4.54, 2.68], [2.87, 7.87, 2.25], [10.84, 10.42, 5.11], [11.52, 2.22, 1.63], [10.91, 4.76, 5.58], [6.77, 4.05, 0.84], [2.81, 10.78, 1.76], [8.91, 1.05, 1.13], [10.11, 2.1, 5.1], [2.63, 1.82, 8.34], [3.04, 8.41, 6.47], [6.47, 10.49, 3.25], [4.81, 3.15, 9.56], [0.82, 6.52, 4.46], [7.83, 7.97, 3.03], [4.19, 9.33, 4.07], [8.59, 5.53, 7.73], [0.23, 2.41, 6.99], [1.45, 5.9, 6.94], [4.32, 5.35, 11.3], [5.37, 7.97, 7.96], [5.08, 3.23, 3.32], [11.4, 4.34, 8.59], [9.2, 7.6, 9.59], [0.28, 7.29, 2.02], [6.06, 6.55, 1.41], [6.15, 9.41, 10.22], [3.16, 2.31, 5.38], [8.34, 9.55, 5.2], [2.52, 10.94, 10.63], [5.23, 1.94, 7.24], [3.31, 6.56, 8.8]], "Te": [[8.45, 10.86, 1.32], [6.7, 9.9, 8.53], [3.92, 3.23, 7.93], [1.92, 10.36, 8.69], [9.22, 7.58, 7.67], [4.97, 1.44, 2.55], [11.41, 5.76, 3.01], [0.8, 2.65, 8.92], [7.83, 1.35, 8.71], [1.5, 3.12, 1.09], [7.74, 6.27, 2.29], [6.37, 9.21, 4.55], [1.01, 5.85, 8.76], [5.88, 3.99, 4.91], [1.72, 7.54, 0.75], [9.86, 9.06, 4.17], [4.05, 6.93, 7.1], [4.78, 0.27, 6.3], [4.43, 9.73, 1.39], [2.86, 7.98, 4.31], [1.57, 2.22, 4.46], [7.23, 4.72, 8.77], [5.05, 4.78, 1.2], [10.48, 1.94, 11.64], [10.21, 3.32, 6.52], [9.85, 5.82, 11.33], [1.48, 11.27, 0.46]]}}, "density": {"method": "The volume that VASP's r²SCAN+rVV10 gave after the learned potential's quench.", "known_error": "It was 4% from the measured density (root mean square) in 45 oxide glasses and dense films.", "g_per_cm3": 5.85}, "thermal_conductivity": {"method": "Calculated by the harmonic theory of Allen and Feldman, in r²SCAN+rVV10 without spin, by our plane-wave PAW DFT code. That relaxed the cell's atoms again at its volume, to 0.003 eV/Å, and found its force constants by perturbation theory, at 500 eV and Γ. They were interpolated to 4×4×4 wavevectors, with the long-ranged forces of the Born charges. A mode's diffusivity sums its couplings to the others by the heat flux, and we gave that sum's delta function a Gaussian's standard deviation of 0.9 meV, which is four spacings of the lower half of the modes. The modes have Bose–Einstein statistics, and the structure is frozen at every temperature. Anharmonicity, the long free paths of sound waves, any electrons' heat and a film's interfaces are left out.", "known_error": "It usually reads low, and it failed its check on films. For about 55 bulk oxide glasses at room temperature, it gave a median 0.8 of the measured value, and 0.65 to 1.1 for eight in ten. About a quarter of those were measured as diffusivities, which we multiplied by our own heat capacities. For 19 oxide and nitride films the median was 0.8 too, but that range was 0.5 to 1.6, and it predicted the changes between one laboratory's films no better than assuming none. In–Zn and In–Ga–Zn oxides read 0.45 to 0.75, and no oxide of Hf or Zr could be checked. Other temperatures are nearly unchecked, and the cold values can be much lower still, as Si₃N₄'s was at 100 K.", "cautions": ["Some of these results are doubtful; see the notes after them."], "at_300_k_w_per_m_k": 0.51, "along_x_y_and_z_at_300_k_w_per_m_k": [0.473, 0.491, 0.564], "by_temperature_w_per_m_k": {"100 K": 0.295, "150 K": 0.378, "200 K": 0.437, "250 K": 0.479, "300 K": 0.51, "400 K": 0.548, "500 K": 0.571, "600 K": 0.584}, "notes_on_the_results": {"cautions": ["In this cell, some interpolated modes away from Γ are imaginary, and are left out."]}}, "dielectric_response": {"method": "Perturbation theory in r²SCAN+rVV10 by our DFT code, on a shifted 2×2×2 mesh, with the ions' part from the harmonic modes at Γ. One soft mode can dominate that part in a cell.", "known_error": "These weren't themselves checked against measurements. In 356 oxide cells both constants were a median 2% above those of a method in VASP, whose static constant erred by about 25% against measured oxides. That one was 1.6 to 1.8 times too high for five of nine films with much La or Zr, and only 0.4 to 0.6 of the four highest measured constants, those of Nb₂O₅, SrTa₂O₆, LaLuO₃ and a bismuth borate.", "electronic_dielectric_constant": 4.53, "static_dielectric_constant": 23.0, "mean_born_charges_e": {"Al": 3.22, "Bi": 4.42, "O": -2.22, "Te": 4.24}}, "run_times": ["r²SCAN+rVV10 relaxation, perturbation theory with a field and Allen–Feldman sums in our DFT code (101 atoms): 808 s on 16 vCPUs (AMD EPYC)."]}